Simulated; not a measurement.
{"formula": "CsCaVS4", "space_group": "P2_1/m", "property": "spin–orbit splittings at the band edges", "method": {"name": "r²SCAN with spin–orbit coupling", "program": "dft", "known_error": "In our tests on 11 semiconductors with no atom heavier than tellurium, r²SCAN's split-off energies were typically 5% under the measured ones (in Carrier and Wei, arXiv:cond-mat/0403409), while its gaps are usually too narrow, and its spin splittings have had only one test against measurement (Sakano et al., arXiv:1205.3005)."}, "notes": ["The bands, and so the gap, were made self-consistent with spin–orbit coupling, with no atom moved.", "The crystal has an inversion, which with time reversal keeps every level twofold, so no band's spins are split.", "Coordinates of k are in the reciprocal axes of the conventional cell.", "The remaining notes are on the crystal's structure and ground state.", "The gap in r²SCAN+rVV10 is typically 20 to 30% too narrow, by our tests."], "values": {"r²SCAN_gap_without_the_coupling_eV": 1.64, "r²SCAN_gap_with_the_coupling_eV": 1.64, "valence_top_at": "near k = (0.33, 0, 0.33)", "conduction_bottom_at": "Γ", "valence_spin_splitting_meV": 0, "valence_spin_splitting_coefficient_α_eV_Å": 0, "conduction_spin_splitting_meV": 0, "conduction_spin_splitting_coefficient_α_eV_Å": 0}, "structure": {"cell": {"a": 6.415, "b": 6.745, "c": 9.404, "beta": 109.28}, "sites": [["Cs", "2e", 0.2219, 0.25, 0.4329], ["Ca", "2e", 0.2744, 0.25, 0.9591], ["V", "2e", 0.7034, 0.25, 0.8297], ["S", "2e", 0.904, 0.25, 0.0595], ["S", "2e", 0.9018, 0.25, 0.686], ["S", "4f", 0.5139, 0.498, 0.2104]], "relaxed_in": "r²SCAN+rVV10", "starting_structure": "a calculated one from the Alexandria database"}, "ground_state": {"method": "r²SCAN+rVV10", "program": "dft", "energy_above_hull_meV_per_atom": 0, "magnetic_order": "none"}, "notes_on_the_results": {"notes": ["Without the coupling, neither edge is a threefold level that lies clear of the other bands, so no split-off energy is given."]}, "run_times": {"this_property": ["r²SCAN single point, 2 runs (14 atoms): 7 s (24 k-points) and 23 s (96 k-points) on 4 vCPUs.", "r²SCAN single point with band energies, 3 runs (14 atoms, 24 k-points): from 7 s (bands at 40 k-points) to 12 s (bands at 85 k-points) on 16 vCPUs (AMD EPYC), summing to 30 s.", "r²SCAN+SOC single point with band energies (14 atoms, 24 k-points, with a search for the band edges over many further k-points): 18 s on 16 vCPUs (AMD EPYC).", "Together these used 15 vCPU-minutes."]}}